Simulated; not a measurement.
{"formula": "Cs(O2)4", "space_group": "C2/m", "property": "electric field gradients and quadrupole couplings", "method": {"name": "r²SCAN", "program": "dft", "known_error": "In our tests on 74 crystals, none a known magnet or with a U, 83 quadrupole couplings lay typically 10% from the measured ones, but small ones can be far off, and in four salts with nearly degenerate d orbitals Fe's Mössbauer splittings were mostly 1.6 to 3 times too large."}, "notes": ["The gradients are for atoms at rest. Vzz is the tensor's principal value of largest size. A coupling is the size of eQVzz/h, for the isotope's tabulated quadrupole moment Q (Stone, IAEA, INDC(NDS)-0833, 2021). A site's number counts its element's sites in the structure's order.", "The gradients are those of the magnetic state, whose order, uneven filling of the orbitals or slight distortion can give a site a gradient or an asymmetry that the structure's symmetry forbids. Where it makes a site's atoms differ, the largest is given. An NQR line leaves out the hyperfine field of that order, which would split it.", "The remaining notes are on the crystal's structure and ground state.", "r²SCAN can give a metal moments that are too large, or that the real one lacks, and can choose the wrong order."], "caution": "Some of these results are doubtful; see the notes after them.", "values": {"sites": {"Cs": {"Vzz_1e21_V_per_m2": 3.35, "asymmetry": 0.33, "isotope": "133Cs", "quadrupole_coupling_size_MHz": 0.278, "highest_NQR_line_MHz": 0.059}, "O1": {"Vzz_1e21_V_per_m2": 16.3, "asymmetry": 0.39, "Vzz_axis": "along b (towards a neighbouring O)", "isotope": "17O", "quadrupole_coupling_size_MHz": 10.1, "highest_NQR_line_MHz": 2.93}, "O2": {"Vzz_1e21_V_per_m2": 16.7, "asymmetry": 0.45, "Vzz_axis": "along b (towards a neighbouring O)", "isotope": "17O", "quadrupole_coupling_size_MHz": 10.3, "highest_NQR_line_MHz": 2.99}}}, "structure": {"cell": {"a": 8.828, "b": 6.912, "c": 5.983, "beta": 124.32}, "sites": [["Cs", "2a", 0, 0, 0], ["O", "8j", 0.046, 0.4112, 0.7703], ["O", "8j", 0.2021, 0.0896, 0.662]], "relaxed_in": "r²SCAN", "starting_structure": "a guess, made by putting other elements into another crystal's structure, and relaxing or resizing it with learned potentials"}, "ground_state": {"method": "r²SCAN", "program": "dft", "energy_above_hull_meV_per_atom": 0, "magnetic_order": "antiferromagnetic", "kind_of_order_is_decided_in_this_method": false}, "notes_on_the_results": {"notes": ["By Löwdin's projections, O1's p orbital along the axis of Vzz holds 1.15 electrons, and the two across it 1.54 each on average; O2's p orbital along the axis of Vzz holds 1.15 electrons, and the two across it 1.55 each on average. These counts move charge from anions to cations, so they compare only between sites with like neighbours, and to about 0.03 electron. In our tests such counts followed large changes of a gradient, but not always those of about 10%.", "At Cs, a coarser mesh of k-points may change the gradient by up to a quarter, or by 0.04 × 10²¹ V/m² where it is small.", "The remaining notes are on the crystal's structure and ground state.", "The crystal's relaxation began in space group C2 with 9 atoms in the primitive cell, and ended within 0.03 Å of the higher symmetry of space group C2/m.", "The magnetic order is undecided, since the lowest states are too close to rank with confidence.", "The crystal's O₂ or O₃ groups have unpaired electrons, which r²SCAN spreads into a band. The superoxides of K, Rb and Cs are really insulators (Kováčik et al., 2012, arXiv:1206.1423), and this crystal may well be one too."]}, "run_times": {"this_property": ["r²SCAN single point with electric field gradients, 2 runs (18 atoms, spin-polarised): 5.0 min (300 k-points) and 5.8 min (630 k-points) on 16 vCPUs (Intel Xeon).", "r²SCAN single point (18 atoms, 300 k-points, spin-polarised): 3.8 min on 16 vCPUs (Intel Xeon).", "Together these used 3.9 vCPU-hours."]}}